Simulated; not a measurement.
{"material": "amorphous Ti₀.₅Y₀.₅O₁.₂₇N₀.₃₂ on 4H-SiC", "family": "amorphous insulators on GaN and silicon carbide", "design": {"channel": "4H-SiC", "host": "Y", "guest": "Ti", "share": 0.5, "nitrogen": 0.2}, "what": "one periodic stack of amorphous Ti₀.₅Y₀.₅O₁.₂₇N₀.₃₂ and 4H-SiC(0001), with two interfaces", "formula": "Ti19Y19C120H24N15O56Si120", "method": "Quenched from the melt with the learned potential PET-MAD, and partly relaxed in r²SCAN with the channel's inner planes held. The barriers use this stack's line-up, HSE06 edges for the channel, and dielectric-dependent PBE0 edges for the vibrating glass. The channel is two mirrored halves, whose backs are capped with hydrogen and face each other across a gap.", "check_against_measurements": {"summary": "Barriers for holes were compared with 18 photoemission values from three groups, mostly of simple oxides on GaN. A change of insulator within one group's values was 0.63 eV off, against 1.03 eV for predicting no change, but among the metal oxides alone it was hardly better than predicting no change. Barriers for electrons failed the same check (1.6 eV off, no better than no change), and oxynitrides, the interface's own dipole and the other properties are unchecked.", "properties": {"barrier for holes": {"bar": "missed, with an error in a change of 0.63 eV, where 0.5 was allowed and predicting no change gives 1.03", "least_change_taken_as_resolved": "0.65 eV"}}, "failed": {"barrier for electrons": "an error in a change of 1.63 eV, against a bar of 0.50 and 1.60 for predicting no change"}}, "known_limit": "Against 12 measured cases on GaN and SiC, ten of this method's conduction edges were within about 0.8 eV, as often high as low. MgO's was about 3 eV too low, and that of an oxide of Al and Ti 1.5 eV too high. So a change in the barrier for electrons between insulators was no better than predicting none.", "caveats": ["By our own rule, a cell is partly crystallised if its cations' strongest Bragg peak is over half a perfect crystal's. Glassy ones have 0.15 to 0.4 of it, and some lie between.", "The hybrid's gaps of these glasses can miss those of real films by about 2 eV either way. Silica's is 9.9 eV against a measured 8.9 (Afanas'ev and Stesmans, 2000), and MgO's barriers on GaN are 2.3 eV for holes and 0.1 for electrons, against a measured 1.2 and 2.8 (Supardan and colleagues, 2019)."], "quench_ps": 14.1, "partly_crystallised": false, "strongest_bragg_peak_of_the_cations": 0.223, "barriers_ev": {"electrons": -0.514, "holes": 1.623}, "r2scan_gap_at_one_k_point_ev": 1.218, "largest_force_left_ev_angstrom": 0.068, "structure_from_learned_potential": {"lattice_angstrom": [[9.228, 5.328, 0.0], [-9.228, 5.328, 0.0], [0.0, 0.0, 44.507]], "sites_fractional": [["Si", 0.9938, 0.4989, 0.6165], ["Si", 0.1616, 0.8324, 0.6181], ["Si", 0.9972, 0.0017, 0.6144], ["Si", 0.1657, 0.3426, 0.616], ["Si", 0.3337, 0.6701, 0.6166], ["Si", 0.3341, 0.1697, 0.6171], ["Si", 0.4982, 0.4999, 0.6169], ["Si", 0.6653, 0.8343, 0.6115], ["Si", 0.5, 0.0024, 0.6145], ["Si", 0.6638, 0.3345, 0.6182], ["Si", 0.8293, 0.6703, 0.6178], ["Si", 0.8325, 0.1648, 0.6154], ["C", 0.1643, 0.6671, 0.6032], ["C", 0.3301, 0.999, 0.6026], ["C", 0.1655, 0.1717, 0.6027], ["C", 0.3333, 0.5042, 0.6021], ["C", 0.4976, 0.8347, 0.6007], ["C", 0.4986, 0.3347, 0.6018], ["C", 0.6641, 0.6664, 0.601], ["C", 0.8325, 0.0011, 0.6], ["C", 0.6671, 0.168, 0.602], ["C", 0.8306, 0.5034, 0.6028], ["C", 0.9985, 0.8346, 0.6025], ["C", 0.9966, 0.3341, 0.6018], ["Si", 0.1661, 0.6669, 0.56], ["Si", 0.3325, 0.9997, 0.5597], ["Si", 0.167, 0.1681, 0.5597], ["Si", 0.3334, 0.5006, 0.5595], ["Si", 0.4989, 0.8332, 0.5585], ["Si", 0.4999, 0.3337, 0.5598], ["Si", 0.6663, 0.6656, 0.559], ["Si", 0.8335, 0.0006, 0.5582], ["Si", 0.6668, 0.1673, 0.5594], ["Si", 0.8325, 0.5008, 0.5601], ["Si", 0.9999, 0.833, 0.5597], ["Si", 0.9992, 0.3335, 0.5593], ["C", 0.1667, 0.5, 0.5451], ["C", 0.3333, 0.8333, 0.5451], ["C", 0.1667, 1.0, 0.5451], ["C", 0.3333, 0.3333, 0.5451], ["C", 0.5, 0.6667, 0.5451], ["C", 0.5, 0.1667, 0.5451], ["C", 0.6667, 0.5, 0.5451], ["C", 0.8333, 0.8333, 0.5451], ["C", 0.6667, 1.0, 0.5451], ["C", 0.8333, 0.3333, 0.5451], ["C", 0.0, 0.6667, 0.5451], ["C", 0.0, 0.1667, 0.5451], ["Si", 0.1667, 0.5, 0.5026], ["Si", 0.3333, 0.8333, 0.5026], ["Si", 0.1667, 1.0, 0.5026], ["Si", 0.3333, 0.3333, 0.5026], ["Si", 0.5, 0.6667, 0.5026], ["Si", 0.5, 0.1667, 0.5026], ["Si", 0.6667, 0.5, 0.5026], ["Si", 0.8333, 0.8333, 0.5026], ["Si", 0.6667, 1.0, 0.5026], ["Si", 0.8333, 0.3333, 0.5026], ["Si", 0.0, 0.6667, 0.5026], ["Si", 0.0, 0.1667, 0.5026], ["C", 0.1667, 0.6667, 0.4884], ["C", 0.3333, 0.0, 0.4884], ["C", 0.1667, 0.1667, 0.4884], ["C", 0.3333, 0.5, 0.4884], ["C", 0.5, 0.8333, 0.4884], ["C", 0.5, 0.3333, 0.4884], ["C", 0.6667, 0.6667, 0.4884], ["C", 0.8333, 0.0, 0.4884], ["C", 0.6667, 0.1667, 0.4884], ["C", 0.8333, 0.5, 0.4884], ["C", 0.0, 0.8333, 0.4884], ["C", 0.0, 0.3333, 0.4884], ["Si", 0.1667, 0.6667, 0.446], ["Si", 0.3333, 0.0, 0.446], ["Si", 0.1667, 0.1667, 0.446], ["Si", 0.3333, 0.5, 0.446], ["Si", 0.5, 0.8333, 0.446], ["Si", 0.5, 0.3333, 0.446], ["Si", 0.6667, 0.6667, 0.446], ["Si", 0.8333, 0.0, 0.446], ["Si", 0.6667, 0.1667, 0.446], ["Si", 0.8333, 0.5, 0.446], ["Si", 0.0, 0.8333, 0.446], ["Si", 0.0, 0.3333, 0.446], ["C", 1.0, 0.5, 0.432], ["C", 0.1667, 0.8333, 0.432], ["C", 0.0, 0.0, 0.432], ["C", 0.1667, 0.3333, 0.432], ["C", 0.3333, 0.6667, 0.432], ["C", 0.3333, 0.1667, 0.432], ["C", 0.5, 0.5, 0.432], ["C", 0.6667, 0.8333, 0.432], ["C", 0.5, 1.0, 0.432], ["C", 0.6667, 0.3333, 0.432], ["C", 0.8333, 0.6667, 0.432], ["C", 0.8333, 0.1667, 0.432], ["Si", 1.0, 0.5, 0.3894], ["Si", 0.1667, 0.8333, 0.3894], ["Si", 0.0, 0.0, 0.3894], ["Si", 0.1667, 0.3333, 0.3894], ["Si", 0.3333, 0.6667, 0.3894], ["Si", 0.3333, 0.1667, 0.3894], ["Si", 0.5, 0.5, 0.3894], ["Si", 0.6667, 0.8333, 0.3894], ["Si", 0.5, 1.0, 0.3894], ["Si", 0.6667, 0.3333, 0.3894], ["Si", 0.8333, 0.6667, 0.3894], ["Si", 0.8333, 0.1667, 0.3894], ["C", 0.1667, 0.6667, 0.3753], ["C", 0.3333, 0.0, 0.3753], ["C", 0.1667, 0.1667, 0.3753], ["C", 0.3333, 0.5, 0.3753], ["C", 0.5, 0.8333, 0.3753], ["C", 0.5, 0.3333, 0.3753], ["C", 0.6667, 0.6667, 0.3753], ["C", 0.8333, 0.0, 0.3753], ["C", 0.6667, 0.1667, 0.3753], ["C", 0.8333, 0.5, 0.3753], ["C", 0.0, 0.8333, 0.3753], ["C", 0.0, 0.3333, 0.3753], ["H", 0.1667, 0.6667, 0.3512], ["H", 0.3333, 0.0, 0.3512], ["H", 0.1667, 0.1667, 0.3512], ["H", 0.3333, 0.5, 0.3512], ["H", 0.5, 0.8333, 0.3512], ["H", 0.5, 0.3333, 0.3512], ["H", 0.6667, 0.6667, 0.3512], ["H", 0.8333, 0.0, 0.3512], ["H", 0.6667, 0.1667, 0.3512], ["H", 0.8333, 0.5, 0.3512], ["H", 0.0, 0.8333, 0.3512], ["H", 0.0, 0.3333, 0.3512], ["Si", 0.0004, 0.4992, 0.9995], ["Si", 0.1674, 0.8335, 0.0012], ["Si", 0.0061, 0.0037, 0.0027], ["Si", 0.1726, 0.3399, 0.9993], ["Si", 0.3353, 0.6685, 0.0001], ["Si", 0.335, 0.1697, 0.0017], ["Si", 0.5028, 0.5038, 0.0021], ["Si", 0.6662, 0.8327, 0.9998], ["Si", 0.4981, 0.9958, 0.9973], ["Si", 0.6615, 0.3299, 0.9978], ["Si", 0.835, 0.6695, 0.9983], ["Si", 0.8364, 0.1629, 0.9997], ["C", 0.168, 0.6675, 0.0141], ["C", 0.3351, 0.001, 0.0138], ["C", 0.1705, 0.1726, 0.0149], ["C", 0.3355, 0.5035, 0.015], ["C", 0.5002, 0.8344, 0.014], ["C", 0.5013, 0.3348, 0.0145], ["C", 0.6698, 0.6685, 0.0144], ["C", 0.8355, 0.9983, 0.0148], ["C", 0.6662, 0.1647, 0.0121], ["C", 0.8303, 0.4983, 0.0125], ["C", 0.0017, 0.8337, 0.0147], ["C", 0.0022, 0.3329, 0.0134], ["Si", 0.167, 0.6669, 0.0565], ["Si", 0.3341, 0.9999, 0.0565], ["Si", 0.1673, 0.1683, 0.057], ["Si", 0.3334, 0.5008, 0.0569], ["Si", 0.5, 0.8339, 0.0563], ["Si", 0.5008, 0.3337, 0.0568], ["Si", 0.6676, 0.6672, 0.0565], ["Si", 0.8333, 0.9996, 0.0568], ["Si", 0.6664, 0.1663, 0.0555], ["Si", 0.8322, 0.4993, 0.0556], ["Si", 0.9999, 0.8327, 0.0569], ["Si", 0.0004, 0.3332, 0.0561], ["C", 0.1667, 0.5, 0.0706], ["C", 0.3333, 0.8333, 0.0706], ["C", 0.1667, 1.0, 0.0706], ["C", 0.3333, 0.3333, 0.0706], ["C", 0.5, 0.6667, 0.0706], ["C", 0.5, 0.1667, 0.0706], ["C", 0.6667, 0.5, 0.0706], ["C", 0.8333, 0.8333, 0.0706], ["C", 0.6667, 1.0, 0.0706], ["C", 0.8333, 0.3333, 0.0706], ["C", 0.0, 0.6667, 0.0706], ["C", 0.0, 0.1667, 0.0706], ["Si", 0.1667, 0.5, 0.1131], ["Si", 0.3333, 0.8333, 0.1131], ["Si", 0.1667, 1.0, 0.1131], ["Si", 0.3333, 0.3333, 0.1131], ["Si", 0.5, 0.6667, 0.1131], ["Si", 0.5, 0.1667, 0.1131], ["Si", 0.6667, 0.5, 0.1131], ["Si", 0.8333, 0.8333, 0.1131], ["Si", 0.6667, 1.0, 0.1131], ["Si", 0.8333, 0.3333, 0.1131], ["Si", 0.0, 0.6667, 0.1131], ["Si", 0.0, 0.1667, 0.1131], ["C", 0.1667, 0.6667, 0.1273], ["C", 0.3333, 0.0, 0.1273], ["C", 0.1667, 0.1667, 0.1273], ["C", 0.3333, 0.5, 0.1273], ["C", 0.5, 0.8333, 0.1273], ["C", 0.5, 0.3333, 0.1273], ["C", 0.6667, 0.6667, 0.1273], ["C", 0.8333, 0.0, 0.1273], ["C", 0.6667, 0.1667, 0.1273], ["C", 0.8333, 0.5, 0.1273], ["C", 0.0, 0.8333, 0.1273], ["C", 0.0, 0.3333, 0.1273], ["Si", 0.1667, 0.6667, 0.1697], ["Si", 0.3333, 0.0, 0.1697], ["Si", 0.1667, 0.1667, 0.1697], ["Si", 0.3333, 0.5, 0.1697], ["Si", 0.5, 0.8333, 0.1697], ["Si", 0.5, 0.3333, 0.1697], ["Si", 0.6667, 0.6667, 0.1697], ["Si", 0.8333, 0.0, 0.1697], ["Si", 0.6667, 0.1667, 0.1697], ["Si", 0.8333, 0.5, 0.1697], ["Si", 0.0, 0.8333, 0.1697], ["Si", 0.0, 0.3333, 0.1697], ["C", 1.0, 0.5, 0.1837], ["C", 0.1667, 0.8333, 0.1837], ["C", 0.0, 0.0, 0.1837], ["C", 0.1667, 0.3333, 0.1837], ["C", 0.3333, 0.6667, 0.1837], ["C", 0.3333, 0.1667, 0.1837], ["C", 0.5, 0.5, 0.1837], ["C", 0.6667, 0.8333, 0.1837], ["C", 0.5, 1.0, 0.1837], ["C", 0.6667, 0.3333, 0.1837], ["C", 0.8333, 0.6667, 0.1837], ["C", 0.8333, 0.1667, 0.1837], ["Si", 1.0, 0.5, 0.2263], ["Si", 0.1667, 0.8333, 0.2263], ["Si", 0.0, 0.0, 0.2263], ["Si", 0.1667, 0.3333, 0.2263], ["Si", 0.3333, 0.6667, 0.2263], ["Si", 0.3333, 0.1667, 0.2263], ["Si", 0.5, 0.5, 0.2263], ["Si", 0.6667, 0.8333, 0.2263], ["Si", 0.5, 1.0, 0.2263], ["Si", 0.6667, 0.3333, 0.2263], ["Si", 0.8333, 0.6667, 0.2263], ["Si", 0.8333, 0.1667, 0.2263], ["C", 0.1667, 0.6667, 0.2405], ["C", 0.3333, 0.0, 0.2405], ["C", 0.1667, 0.1667, 0.2405], ["C", 0.3333, 0.5, 0.2405], ["C", 0.5, 0.8333, 0.2405], ["C", 0.5, 0.3333, 0.2405], ["C", 0.6667, 0.6667, 0.2405], ["C", 0.8333, 0.0, 0.2405], ["C", 0.6667, 0.1667, 0.2405], ["C", 0.8333, 0.5, 0.2405], ["C", 0.0, 0.8333, 0.2405], ["C", 0.0, 0.3333, 0.2405], ["H", 0.1667, 0.6667, 0.2645], ["H", 0.3333, 0.0, 0.2645], ["H", 0.1667, 0.1667, 0.2645], ["H", 0.3333, 0.5, 0.2645], ["H", 0.5, 0.8333, 0.2645], ["H", 0.5, 0.3333, 0.2645], ["H", 0.6667, 0.6667, 0.2645], ["H", 0.8333, 0.0, 0.2645], ["H", 0.6667, 0.1667, 0.2645], ["H", 0.8333, 0.5, 0.2645], ["H", 0.0, 0.8333, 0.2645], ["H", 0.0, 0.3333, 0.2645], ["O", 0.7917, 0.2401, 0.8592], ["O", 0.1222, 0.4574, 0.7965], ["O", 0.9315, 0.6394, 0.8817], ["Ti", 0.3074, 0.6319, 0.8012], ["Y", 0.803, 0.3043, 0.6857], ["Y", 0.1603, 0.1868, 0.6773], ["N", 0.9703, 0.0296, 0.71], ["N", 0.6479, 0.9295, 0.8523], ["Ti", 0.045, 0.1101, 0.8115], ["Ti", 0.3823, 0.8098, 0.9279], ["Y", 0.9574, 0.72, 0.697], ["O", 0.7595, 0.0805, 0.7055], ["O", 0.0332, 0.9166, 0.9133], ["O", 0.5466, 0.6212, 0.8556], ["N", 0.5015, 0.508, 0.6554], ["O", 0.1978, 0.2346, 0.8337], ["O", 0.7245, 0.7882, 0.8962], ["O", 0.9898, 0.4882, 0.6533], ["N", 0.6834, 0.4418, 0.8503], ["Y", 0.0143, 0.4894, 0.7545], ["Ti", 0.3011, 0.812, 0.7443], ["N", 0.8342, 0.3695, 0.7909], ["N", 0.6611, 0.3236, 0.6555], ["Ti", 0.9718, 0.7681, 0.7831], ["Ti", 0.7381, 0.4633, 0.8094], ["Ti", 0.6505, 0.657, 0.6746], ["O", 0.5006, 0.9894, 0.6523], ["O", 0.3404, 0.6656, 0.9629], ["O", 0.6509, 0.8177, 0.7002], ["O", 0.8394, 0.1446, 0.9636], ["N", 0.2136, 0.7505, 0.9046], ["O", 0.1112, 0.7134, 0.7785], ["Y", 0.4446, 0.4015, 0.8308], ["Y", 0.8417, 0.9352, 0.9343], ["Ti", 0.1694, 0.9938, 0.9422], ["O", 0.8386, 0.1489, 0.6528], ["O", 0.7302, 0.0853, 0.7588], ["N", 0.8946, 0.1469, 0.8179], ["Y", 0.1569, 0.5282, 0.6851], ["Ti", 0.1381, 0.6969, 0.8658], ["O", 0.4847, 0.9806, 0.9603], ["O", 0.8486, 0.687, 0.9621], ["O", 0.1675, 0.8402, 0.9632], ["O", 0.152, 0.827, 0.6556], ["N", 0.4043, 0.8083, 0.7789], ["Y", 0.5179, 0.3414, 0.6878], ["O", 0.0098, 0.4946, 0.8507], ["O", 0.3061, 0.0955, 0.9125], ["O", 0.4298, 0.5638, 0.7995], ["Y", 0.5849, 0.2012, 0.7653], ["O", 0.008, 0.5063, 0.9639], ["O", 0.0909, 0.9609, 0.7951], ["O", 0.3678, 0.1185, 0.8453], ["Y", 0.6408, 0.6074, 0.7603], ["Y", 0.1723, 0.0474, 0.8704], ["O", 0.348, 0.0246, 0.7633], ["Ti", 0.4653, 0.2678, 0.9297], ["O", 0.8967, 0.7537, 0.7466], ["O", 0.3286, 0.1675, 0.9646], ["N", 0.8203, 0.6889, 0.6563], ["Y", 0.8029, 0.7139, 0.8567], ["Y", 0.9822, 0.6371, 0.9317], ["Y", 0.3285, 0.9936, 0.6828], ["O", 0.2908, 0.7197, 0.837], ["Ti", 0.5003, 0.8363, 0.6731], ["O", 0.2032, 0.3656, 0.9625], ["O", 0.227, 0.622, 0.7325], ["O", 0.6661, 0.8424, 0.6492], ["Y", 0.72, 0.1828, 0.9298], ["Y", 0.6488, 0.9474, 0.8013], ["O", 0.8569, 0.4072, 0.9129], ["O", 0.5756, 0.2421, 0.9025], ["O", 0.3056, 0.1887, 0.7132], ["O", 0.6319, 0.2678, 0.7194], ["Ti", 0.8338, 0.0699, 0.861], ["O", 0.1713, 0.8646, 0.7189], ["N", 0.5673, 0.3898, 0.7884], ["O", 0.8508, 0.0986, 0.9022], ["O", 0.5461, 0.0717, 0.8112], ["O", 0.0316, 0.017, 0.9657], ["O", 0.4162, 0.6583, 0.9111], ["O", 0.6478, 0.5646, 0.7112], ["Ti", 0.8306, 0.429, 0.8736], ["O", 0.0254, 0.3231, 0.7193], ["O", 0.9516, 0.9784, 0.8492], ["N", 0.3292, 0.165, 0.6549], ["O", 0.401, 0.3845, 0.9143], ["Ti", 0.6212, 0.9192, 0.7326], ["O", 0.1287, 0.8449, 0.8478], ["Y", 0.3024, 0.9344, 0.8094], ["Ti", 0.9485, 0.3484, 0.8189], ["Ti", 0.9259, 0.1429, 0.7357], ["O", 0.0426, 0.148, 0.7678], ["O", 0.9837, 0.007, 0.6516], ["Ti", 0.8272, 0.988, 0.6783], ["O", 0.6295, 0.3084, 0.9609], ["O", 0.4998, 0.5055, 0.9651], ["O", 0.6542, 0.8149, 0.7615], ["O", 0.5253, 0.9405, 0.903], ["O", 0.952, 0.5263, 0.7098], ["O", 0.1658, 0.3633, 0.6534], ["N", 0.8054, 0.668, 0.8051], ["Ti", 0.3625, 0.5001, 0.9408], ["Ti", 0.5591, 0.7615, 0.88], ["N", 0.4476, 0.8882, 0.7126], ["Y", 0.1617, 0.0409, 0.7452], ["Y", 0.55, 0.1004, 0.8617], ["N", 0.3462, 0.6854, 0.6563], ["O", 0.6645, 0.8325, 0.9639]]}, "structure_after_r2scan": {"lattice_angstrom": [[9.228, 5.328, 0.0], [-9.228, 5.328, 0.0], [0.0, 0.0, 44.507]], "sites_fractional": [["Si", 0.994, 0.4975, 0.6165], ["Si", 0.1608, 0.8303, 0.6176], ["Si", 0.9969, 0.0001, 0.6141], ["Si", 0.1652, 0.3394, 0.6156], ["Si", 0.3322, 0.6676, 0.6162], ["Si", 0.3338, 0.1673, 0.617], ["Si", 0.4973, 0.4974, 0.6166], ["Si", 0.665, 0.8324, 0.6114], ["Si", 0.4996, 0.0001, 0.6144], ["Si", 0.6643, 0.3324, 0.6181], ["Si", 0.8296, 0.6687, 0.6174], ["Si", 0.8322, 0.1625, 0.6153], ["C", 0.1635, 0.6653, 0.6029], ["C", 0.3301, 0.9972, 0.6026], ["C", 0.1654, 0.1696, 0.6025], ["C", 0.3326, 0.5018, 0.602], ["C", 0.4975, 0.833, 0.6007], ["C", 0.4988, 0.3326, 0.6019], ["C", 0.6637, 0.6647, 0.601], ["C", 0.8319, 0.9991, 0.5999], ["C", 0.6666, 0.166, 0.6021], ["C", 0.8307, 0.5015, 0.6028], ["C", 0.9982, 0.8335, 0.6022], ["C", 0.9963, 0.3324, 0.6018], ["Si", 0.166, 0.6664, 0.5598], ["Si", 0.3326, 0.9994, 0.5597], ["Si", 0.1669, 0.1677, 0.5595], ["Si", 0.3333, 0.5003, 0.5594], ["Si", 0.4989, 0.8328, 0.5585], ["Si", 0.5, 0.3333, 0.5597], ["Si", 0.6662, 0.6653, 0.5589], ["Si", 0.8333, 0.0002, 0.5582], ["Si", 0.6668, 0.1669, 0.5594], ["Si", 0.8325, 0.5004, 0.56], ["Si", 0.9997, 0.8328, 0.5595], ["Si", 0.9991, 0.3331, 0.5593], ["C", 0.1667, 0.5, 0.5451], ["C", 0.3333, 0.8333, 0.5451], ["C", 0.1667, 1.0, 0.5451], ["C", 0.3333, 0.3333, 0.5451], ["C", 0.5, 0.6667, 0.5451], ["C", 0.5, 0.1667, 0.5451], ["C", 0.6667, 0.5, 0.5451], ["C", 0.8333, 0.8333, 0.5451], ["C", 0.6667, 1.0, 0.5451], ["C", 0.8333, 0.3333, 0.5451], ["C", 0.0, 0.6667, 0.5451], ["C", 0.0, 0.1667, 0.5451], ["Si", 0.1667, 0.5, 0.5026], ["Si", 0.3333, 0.8333, 0.5026], ["Si", 0.1667, 1.0, 0.5026], ["Si", 0.3333, 0.3333, 0.5026], ["Si", 0.5, 0.6667, 0.5026], ["Si", 0.5, 0.1667, 0.5026], ["Si", 0.6667, 0.5, 0.5026], ["Si", 0.8333, 0.8333, 0.5026], ["Si", 0.6667, 1.0, 0.5026], ["Si", 0.8333, 0.3333, 0.5026], ["Si", 0.0, 0.6667, 0.5026], ["Si", 0.0, 0.1667, 0.5026], ["C", 0.1667, 0.6667, 0.4884], ["C", 0.3333, 0.0, 0.4884], ["C", 0.1667, 0.1667, 0.4884], ["C", 0.3333, 0.5, 0.4884], ["C", 0.5, 0.8333, 0.4884], ["C", 0.5, 0.3333, 0.4884], ["C", 0.6667, 0.6667, 0.4884], ["C", 0.8333, 0.0, 0.4884], ["C", 0.6667, 0.1667, 0.4884], ["C", 0.8333, 0.5, 0.4884], ["C", 0.0, 0.8333, 0.4884], ["C", 0.0, 0.3333, 0.4884], ["Si", 0.1667, 0.6667, 0.446], ["Si", 0.3333, 0.0, 0.446], ["Si", 0.1667, 0.1667, 0.446], ["Si", 0.3333, 0.5, 0.446], ["Si", 0.5, 0.8333, 0.446], ["Si", 0.5, 0.3333, 0.446], ["Si", 0.6667, 0.6667, 0.446], ["Si", 0.8333, 0.0, 0.446], ["Si", 0.6667, 0.1667, 0.446], ["Si", 0.8333, 0.5, 0.446], ["Si", 0.0, 0.8333, 0.446], ["Si", 0.0, 0.3333, 0.446], ["C", 1.0, 0.5, 0.432], ["C", 0.1667, 0.8333, 0.432], ["C", 0.0, 0.0, 0.432], ["C", 0.1667, 0.3333, 0.432], ["C", 0.3333, 0.6667, 0.432], ["C", 0.3333, 0.1667, 0.432], ["C", 0.5, 0.5, 0.432], ["C", 0.6667, 0.8333, 0.432], ["C", 0.5, 1.0, 0.432], ["C", 0.6667, 0.3333, 0.432], ["C", 0.8333, 0.6667, 0.432], ["C", 0.8333, 0.1667, 0.432], ["Si", 1.0, 0.5, 0.3894], ["Si", 0.1667, 0.8333, 0.3894], ["Si", 0.0, 0.0, 0.3894], ["Si", 0.1667, 0.3333, 0.3894], ["Si", 0.3333, 0.6667, 0.3894], ["Si", 0.3333, 0.1667, 0.3894], ["Si", 0.5, 0.5, 0.3894], ["Si", 0.6667, 0.8333, 0.3894], ["Si", 0.5, 1.0, 0.3894], ["Si", 0.6667, 0.3333, 0.3894], ["Si", 0.8333, 0.6667, 0.3894], ["Si", 0.8333, 0.1667, 0.3894], ["C", 0.1667, 0.6667, 0.3753], ["C", 0.3333, 0.0, 0.3753], ["C", 0.1667, 0.1667, 0.3753], ["C", 0.3333, 0.5, 0.3753], ["C", 0.5, 0.8333, 0.3753], ["C", 0.5, 0.3333, 0.3753], ["C", 0.6667, 0.6667, 0.3753], ["C", 0.8333, 0.0, 0.3753], ["C", 0.6667, 0.1667, 0.3753], ["C", 0.8333, 0.5, 0.3753], ["C", 0.0, 0.8333, 0.3753], ["C", 0.0, 0.3333, 0.3753], ["H", 0.1667, 0.6667, 0.3512], ["H", 0.3333, 0.0, 0.3512], ["H", 0.1667, 0.1667, 0.3512], ["H", 0.3333, 0.5, 0.3512], ["H", 0.5, 0.8333, 0.3512], ["H", 0.5, 0.3333, 0.3512], ["H", 0.6667, 0.6667, 0.3512], ["H", 0.8333, 0.0, 0.3512], ["H", 0.6667, 0.1667, 0.3512], ["H", 0.8333, 0.5, 0.3512], ["H", 0.0, 0.8333, 0.3512], ["H", 0.0, 0.3333, 0.3512], ["Si", 0.0008, 0.4984, 0.9994], ["Si", 0.1677, 0.8317, 0.0013], ["Si", 0.006, 0.0024, 0.0024], ["Si", 0.1722, 0.3378, 0.9995], ["Si", 0.3352, 0.6664, 0.0002], ["Si", 0.3349, 0.1676, 0.0016], ["Si", 0.5032, 0.5024, 0.0022], ["Si", 0.6652, 0.8316, 0.9998], ["Si", 0.4985, 0.9946, 0.9975], ["Si", 0.6615, 0.3283, 0.9977], ["Si", 0.8348, 0.6689, 0.9983], ["Si", 0.8379, 0.1629, 0.9997], ["C", 0.1682, 0.6661, 0.014], ["C", 0.3352, 0.9996, 0.0137], ["C", 0.1703, 0.1707, 0.0147], ["C", 0.3357, 0.5018, 0.0149], ["C", 0.4998, 0.833, 0.014], ["C", 0.5011, 0.3334, 0.0142], ["C", 0.6697, 0.6678, 0.0143], ["C", 0.8354, 0.9971, 0.0145], ["C", 0.667, 0.1639, 0.012], ["C", 0.8307, 0.4977, 0.0121], ["C", 0.0019, 0.8327, 0.0145], ["C", 0.0027, 0.3326, 0.0134], ["Si", 0.1671, 0.6667, 0.0565], ["Si", 0.334, 0.9996, 0.0564], ["Si", 0.1672, 0.168, 0.0569], ["Si", 0.3333, 0.5004, 0.0569], ["Si", 0.4998, 0.8335, 0.0563], ["Si", 0.5006, 0.3333, 0.0567], ["Si", 0.6676, 0.6671, 0.0565], ["Si", 0.8334, 0.9992, 0.0567], ["Si", 0.6665, 0.166, 0.0555], ["Si", 0.832, 0.4991, 0.0555], ["Si", 0.9998, 0.8325, 0.0567], ["Si", 0.0006, 0.3331, 0.0561], ["C", 0.1667, 0.5, 0.0706], ["C", 0.3333, 0.8333, 0.0706], ["C", 0.1667, 1.0, 0.0706], ["C", 0.3333, 0.3333, 0.0706], ["C", 0.5, 0.6667, 0.0706], ["C", 0.5, 0.1667, 0.0706], ["C", 0.6667, 0.5, 0.0706], ["C", 0.8333, 0.8333, 0.0706], ["C", 0.6667, 1.0, 0.0706], ["C", 0.8333, 0.3333, 0.0706], ["C", 0.0, 0.6667, 0.0706], ["C", 0.0, 0.1667, 0.0706], ["Si", 0.1667, 0.5, 0.1131], ["Si", 0.3333, 0.8333, 0.1131], ["Si", 0.1667, 1.0, 0.1131], ["Si", 0.3333, 0.3333, 0.1131], ["Si", 0.5, 0.6667, 0.1131], ["Si", 0.5, 0.1667, 0.1131], ["Si", 0.6667, 0.5, 0.1131], ["Si", 0.8333, 0.8333, 0.1131], ["Si", 0.6667, 1.0, 0.1131], ["Si", 0.8333, 0.3333, 0.1131], ["Si", 0.0, 0.6667, 0.1131], ["Si", 0.0, 0.1667, 0.1131], ["C", 0.1667, 0.6667, 0.1273], ["C", 0.3333, 0.0, 0.1273], ["C", 0.1667, 0.1667, 0.1273], ["C", 0.3333, 0.5, 0.1273], ["C", 0.5, 0.8333, 0.1273], ["C", 0.5, 0.3333, 0.1273], ["C", 0.6667, 0.6667, 0.1273], ["C", 0.8333, 0.0, 0.1273], ["C", 0.6667, 0.1667, 0.1273], ["C", 0.8333, 0.5, 0.1273], ["C", 0.0, 0.8333, 0.1273], ["C", 0.0, 0.3333, 0.1273], ["Si", 0.1667, 0.6667, 0.1697], ["Si", 0.3333, 0.0, 0.1697], ["Si", 0.1667, 0.1667, 0.1697], ["Si", 0.3333, 0.5, 0.1697], ["Si", 0.5, 0.8333, 0.1697], ["Si", 0.5, 0.3333, 0.1697], ["Si", 0.6667, 0.6667, 0.1697], ["Si", 0.8333, 0.0, 0.1697], ["Si", 0.6667, 0.1667, 0.1697], ["Si", 0.8333, 0.5, 0.1697], ["Si", 0.0, 0.8333, 0.1697], ["Si", 0.0, 0.3333, 0.1697], ["C", 1.0, 0.5, 0.1837], ["C", 0.1667, 0.8333, 0.1837], ["C", 0.0, 0.0, 0.1837], ["C", 0.1667, 0.3333, 0.1837], ["C", 0.3333, 0.6667, 0.1837], ["C", 0.3333, 0.1667, 0.1837], ["C", 0.5, 0.5, 0.1837], ["C", 0.6667, 0.8333, 0.1837], ["C", 0.5, 1.0, 0.1837], ["C", 0.6667, 0.3333, 0.1837], ["C", 0.8333, 0.6667, 0.1837], ["C", 0.8333, 0.1667, 0.1837], ["Si", 1.0, 0.5, 0.2263], ["Si", 0.1667, 0.8333, 0.2263], ["Si", 0.0, 0.0, 0.2263], ["Si", 0.1667, 0.3333, 0.2263], ["Si", 0.3333, 0.6667, 0.2263], ["Si", 0.3333, 0.1667, 0.2263], ["Si", 0.5, 0.5, 0.2263], ["Si", 0.6667, 0.8333, 0.2263], ["Si", 0.5, 1.0, 0.2263], ["Si", 0.6667, 0.3333, 0.2263], ["Si", 0.8333, 0.6667, 0.2263], ["Si", 0.8333, 0.1667, 0.2263], ["C", 0.1667, 0.6667, 0.2405], ["C", 0.3333, 0.0, 0.2405], ["C", 0.1667, 0.1667, 0.2405], ["C", 0.3333, 0.5, 0.2405], ["C", 0.5, 0.8333, 0.2405], ["C", 0.5, 0.3333, 0.2405], ["C", 0.6667, 0.6667, 0.2405], ["C", 0.8333, 0.0, 0.2405], ["C", 0.6667, 0.1667, 0.2405], ["C", 0.8333, 0.5, 0.2405], ["C", 0.0, 0.8333, 0.2405], ["C", 0.0, 0.3333, 0.2405], ["H", 0.1667, 0.6667, 0.2645], ["H", 0.3333, 0.0, 0.2645], ["H", 0.1667, 0.1667, 0.2645], ["H", 0.3333, 0.5, 0.2645], ["H", 0.5, 0.8333, 0.2645], ["H", 0.5, 0.3333, 0.2645], ["H", 0.6667, 0.6667, 0.2645], ["H", 0.8333, 0.0, 0.2645], ["H", 0.6667, 0.1667, 0.2645], ["H", 0.8333, 0.5, 0.2645], ["H", 0.0, 0.8333, 0.2645], ["H", 0.0, 0.3333, 0.2645], ["O", 0.7896, 0.2225, 0.8592], ["O", 0.1248, 0.4449, 0.7963], ["O", 0.9305, 0.6205, 0.8818], ["Ti", 0.3113, 0.6181, 0.8012], ["Y", 0.7997, 0.2942, 0.686], ["Y", 0.1598, 0.1819, 0.6776], ["N", 0.9679, 0.0175, 0.7096], ["N", 0.6485, 0.913, 0.8522], ["Ti", 0.0447, 0.0945, 0.812], ["Ti", 0.3815, 0.7994, 0.9281], ["Y", 0.955, 0.7044, 0.6965], ["O", 0.7591, 0.0702, 0.7056], ["O", 0.0328, 0.8994, 0.9132], ["O", 0.5465, 0.6067, 0.8553], ["N", 0.5003, 0.5039, 0.6554], ["O", 0.2009, 0.2191, 0.8332], ["O", 0.7247, 0.7686, 0.8962], ["O", 0.9912, 0.4885, 0.6534], ["N", 0.6831, 0.4279, 0.8503], ["Y", 0.018, 0.4775, 0.7544], ["Ti", 0.3007, 0.8, 0.7437], ["N", 0.8372, 0.3587, 0.7909], ["N", 0.6637, 0.3221, 0.6556], ["Ti", 0.9725, 0.7535, 0.7834], ["Ti", 0.7357, 0.4458, 0.8097], ["Ti", 0.6508, 0.65, 0.6746], ["O", 0.5001, 0.9848, 0.6523], ["O", 0.3401, 0.6602, 0.9627], ["O", 0.65, 0.8099, 0.6998], ["O", 0.8434, 0.1451, 0.9636], ["N", 0.2143, 0.7393, 0.9039], ["O", 0.1115, 0.7004, 0.7776], ["Y", 0.4457, 0.3886, 0.8316], ["Y", 0.8391, 0.9136, 0.9349], ["Ti", 0.1696, 0.9891, 0.9425], ["O", 0.8365, 0.1436, 0.6527], ["O", 0.7287, 0.0719, 0.7588], ["N", 0.8958, 0.134, 0.8181], ["Y", 0.1569, 0.5189, 0.6844], ["Ti", 0.1353, 0.6781, 0.8657], ["O", 0.4875, 0.9802, 0.9601], ["O", 0.847, 0.6878, 0.9617], ["O", 0.1681, 0.8359, 0.963], ["O", 0.1509, 0.8247, 0.655], ["N", 0.404, 0.7909, 0.7779], ["Y", 0.5172, 0.3342, 0.6877], ["O", 0.0085, 0.4745, 0.8514], ["O", 0.3024, 0.0901, 0.912], ["O", 0.4355, 0.5525, 0.7992], ["Y", 0.5823, 0.1849, 0.7653], ["O", 0.0099, 0.5055, 0.9637], ["O", 0.0909, 0.9466, 0.7949], ["O", 0.3634, 0.0915, 0.8452], ["Y", 0.6447, 0.5954, 0.7609], ["Y", 0.1691, 0.0236, 0.8705], ["O", 0.3459, 0.0066, 0.7628], ["Ti", 0.4666, 0.2605, 0.9297], ["O", 0.8986, 0.7416, 0.7468], ["O", 0.3288, 0.1618, 0.9642], ["N", 0.82, 0.6856, 0.656], ["Y", 0.8025, 0.6949, 0.8571], ["Y", 0.9782, 0.63, 0.9322], ["Y", 0.3267, 0.9871, 0.6823], ["O", 0.2913, 0.7054, 0.8367], ["Ti", 0.4986, 0.8299, 0.6728], ["O", 0.2029, 0.3595, 0.9624], ["O", 0.2265, 0.6104, 0.7313], ["O", 0.665, 0.8379, 0.6492], ["Y", 0.7077, 0.1592, 0.9314], ["Y", 0.6496, 0.932, 0.8013], ["O", 0.8515, 0.3898, 0.9136], ["O", 0.5729, 0.2279, 0.9021], ["O", 0.3026, 0.175, 0.713], ["O", 0.6255, 0.2518, 0.719], ["Ti", 0.8327, 0.0536, 0.8616], ["O", 0.1699, 0.8511, 0.718], ["N", 0.5654, 0.3735, 0.7885], ["O", 0.8469, 0.0779, 0.9024], ["O", 0.5449, 0.0533, 0.8108], ["O", 0.0311, 0.0122, 0.9652], ["O", 0.4152, 0.6483, 0.9108], ["O", 0.651, 0.5583, 0.7109], ["Ti", 0.8274, 0.4087, 0.8749], ["O", 0.0274, 0.3097, 0.7192], ["O", 0.9511, 0.963, 0.8487], ["N", 0.3298, 0.1624, 0.6549], ["O", 0.4046, 0.3791, 0.9144], ["Ti", 0.6203, 0.9067, 0.7327], ["O", 0.1206, 0.8211, 0.8466], ["Y", 0.3011, 0.9157, 0.8093], ["Ti", 0.9512, 0.3354, 0.8192], ["Ti", 0.9261, 0.1302, 0.7359], ["O", 0.0414, 0.1325, 0.7677], ["O", 0.9834, 0.0054, 0.6512], ["Ti", 0.8261, 0.9812, 0.6778], ["O", 0.6285, 0.3036, 0.9606], ["O", 0.5027, 0.5058, 0.965], ["O", 0.6571, 0.8022, 0.761], ["O", 0.5256, 0.9289, 0.9031], ["O", 0.9483, 0.5111, 0.7104], ["O", 0.1651, 0.357, 0.653], ["N", 0.804, 0.6503, 0.8049], ["Ti", 0.3622, 0.4923, 0.9411], ["Ti", 0.5601, 0.7459, 0.8803], ["N", 0.4488, 0.8792, 0.7124], ["Y", 0.1592, 0.0253, 0.745], ["Y", 0.5477, 0.0809, 0.8622], ["N", 0.3442, 0.6815, 0.6558], ["O", 0.6605, 0.8311, 0.9636]]}, "definitions": "The barrier for holes is the channel's valence edge less the insulator's, and that for electrons is the insulator's conduction edge less the channel's. By our own rule, the glass's valence edge passes over one filled level for every 20 anions, which in oxides usually puts it 0.2 to 0.7 eV under the highest, and with nitrogen can put it further. Its conduction edge passes over up to as many empty levels that are spread over fewer than ten atoms.", "run_times": ["r²SCAN and HSE06 on the channel's crystal (8 atoms): 8 s on 16 vCPUs (Intel Xeon).", "melt, quench and vibrations of the glass with PET-MAD, 6 runs (104 atoms): 1,486 to 3,245 s each on 4 vCPUs (AMD EPYC).", "r²SCAN relaxation of the glass in the DFT code, 6 runs (104 atoms): 222 to 560 s each on 16 vCPUs (AMD EPYC).", "levels of the glass in the DFT code, once with HSE06 and twice with dielectric-dependent PBE0, 6 runs (104 atoms): 264 to 636 s each on 16 vCPUs (AMD EPYC, Intel Xeon).", "melt and quench of the insulator on the channel with PET-MAD, 10 runs (277 atoms): 1,412 to 1,787 s each on 16 vCPUs (AMD EPYC).", "r²SCAN relaxation of the stack in the DFT code, 10 runs (373 atoms): 237 to 452 s each on 16 vCPUs (AMD EPYC, Intel Xeon)."]}